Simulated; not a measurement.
{"formula": "Sr2Ca6Au", "space_group": "Fm-3m", "property": "optical response and colour of a metal", "method": {"name": "r²SCAN", "program": "dft", "known_error": "In our tests on 21 metals, its reflectance near 633 nm missed the measured one by 4 percentage points in the median, but by 19 to 28 in copper, TiN and AuAl₂, and in an earlier test by 38 in VN."}, "notes": ["The spectrum is that of independent particles, without local fields or spin–orbit coupling. The free electrons' damping isn't calculated, but taken as 0.1 eV. The transitions between bands are smeared by 0.1 eV, and their lifetimes, which would smooth peaks and dips, are left out.", "A reflectance is a flat surface's at normal incidence, and the colour is that of its mirror reflection in daylight. They and ε are means over polarisations. The film is free-standing and has that mean ε, and the sunlight is AM1.5G. The sphere is far smaller than the wavelength, and a value for a range is a mean over photon energy.", "These are the figures of the magnetic order that is given, and can change much with that order. The plasma energy and colour can be far off if the moments are false.", "The lowest plasmon is taken as the first energy at which ε₁ rises through zero with an ε₂ under 2, or under 5 if that zero is sharp. The strongest peak of energy loss can lie far higher.", "The remaining notes are on the crystal's structure and ground state.", "r²SCAN can give a metal moments that are too large, or that the real one lacks, and can choose the wrong order."], "values": {"unscreened_plasma_energy_of_free_electrons_eV": 3.2, "lowest_plasmon_eV": 4.07, "interband_onset_eV": null, "width_of_clear_window_above_plasmon_eV": 0.04, "reflectance_percent": {"450 nm": 59, "550 nm": 70, "633 nm": 71, "650 nm": 71}, "permittivity_at_633_nm": {"ε1": -8.9, "ε2": 6.3}, "interband_ε2": {"0.5 eV": 50, "0.75 eV": 29, "1 eV": 24, "1.25 eV": 15, "1.5 eV": 12, "2 eV": 5.7, "3 eV": 2.3, "5 eV": 2.6}, "plasmonic_quality_−ε1/ε2_at_633_nm": 1.4, "colour_CIELAB": {"L*": 87, "a*": -3, "b*": 8, "C*": 9}, "sunlight_absorbed_by_an_opaque_piece_percent": 31, "daylight_through_a_10_nm_film_percent": 58, "absorption_of_a_small_sphere_in_water_um2_per_um3": {"400 to 700 nm": 69, "700 to 1350 nm": 7.5}, "mean_interband_ε2_from_800_to_2500_nm": 24}, "structure": {"cell": {"a": 11.554}, "sites": [["Sr", "8c", 0.25, 0.25, 0.25], ["Ca", "24e", 0.2527, 0, 0], ["Au", "4a", 0, 0, 0]], "relaxed_in": "r²SCAN", "starting_structure": "a calculated one from the Alexandria database"}, "ground_state": {"method": "r²SCAN", "program": "dft", "energy_above_hull_meV_per_atom": 23, "magnetic_order": "ferromagnetic"}, "notes_on_the_results": {"notes": ["With the transitions between bands, the lowest plasmon lies at 4.07 eV, where the mean ε₁ rises through zero and ε₂, with the free electrons' part, is 0.98.", "Up to 8 eV, the mean ε₂ of the transitions between bands has a local peak of 3.1 at 5.3 eV. It is already over 1 at 0.3 eV, the lowest energy that is looked at, so no onset is given. But it falls under 1 higher up. Counting only energies below 5 eV, it stays there longest from 3.89 eV, and that stretch ends at 4.11 eV. It stays under 1 from the plasmon up to 4.11 eV, which is a clear window of 0.04 eV, less than the transitions are smeared by.", "Between 0.5 and 5 eV, a small sphere of it in water absorbs with its most prominent peak at 2.72 eV, where its cross-section for each volume is 118 μm² per μm³ and ε is −3.3 + 2.5i. The sphere's plasmon needs ε₁ near −3.5 and a small ε₂."]}, "run_times": {"this_property": ["r²SCAN single point with independent-particle optics (9 atoms, 6×6×6 k-mesh, 193 bands, k·p interpolation between the k-points, spin-polarised): 2.1 min on 4 vCPUs (AMD EPYC)."]}}